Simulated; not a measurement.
{"formula": "Ca3Mg4Ge4", "space_group": "Immm", "property": "relaxed structure and formation energy", "method": {"name": "r²SCAN", "program": "dft", "known_error": "On alloys and other crystals with few anions or none in our tests, it missed measured formation enthalpies by 0.05 eV per atom and volumes by 1.5% on average. Its competing phases and elements may have used any of our builds. Put on one zero, their energies agreed within 0.13 meV per atom in nine of ten, but about one magnetic run in fifty ended in another state."}, "notes": ["A learned potential took the relaxation's first steps, and DFT finished it. No distortion of lower symmetry was looked for, except any that an order of spins or orbitals brings, so the crystal may be unstable against one.", "The hull is built from a list of measured and predicted phases of these elements, in the same method. Most of those were relaxed by a learned potential and then loosely by DFT, which in a few left the potential's cell as it was.", "The states at the Fermi level are averaged over about 0.1 eV.", "A label such as Ca1 counts that element's sites, in the structure's order.", "The formation energy is relative to fcc Ca, hcp Mg and diamond Ge.", "Our list of phases has no other structure of this formula, so none was compared."], "structure": {"cell": {"a": 4.483, "b": 7.336, "c": 14.952}, "sites": [["Ca", "2a", 0, 0, 0], ["Ca", "4j", 0.5, 0, 0.3866], ["Mg", "8l", 0, 0.2985, 0.3281], ["Ge", "4h", 0, 0.1806, 0.5], ["Ge", "4i", 0, 0, 0.2173]], "relaxed_in": "r²SCAN", "before_relaxation": {"source": "a calculated one from the Alexandria database", "space_group": "Immm", "cell": {"a": 4.501, "b": 7.395, "c": 15.048}, "sites": [["Ca", "2a", 0, 0, 0], ["Ca", "4j", 0.5, 0, 0.3853], ["Mg", "8l", 0, 0.2992, 0.3285], ["Ge", "4h", 0, 0.1812, 0.5], ["Ge", "4i", 0, 0, 0.2176]]}}, "values": {"formation_energy_eV_per_atom": -0.577, "energy_above_hull_meV_per_atom": 19, "cohesive_energy_eV_per_atom": 3.18, "band_gap_eV": 0.0, "states_at_fermi_level_per_eV_per_atom": 0.11, "unenhanced_sommerfeld_coefficient_mJ_per_K2_per_mol_of_atoms": 0.26, "density_g_per_cm3": 3.43, "volume_Å3_per_atom": 22.35, "magnetic_order": "none", "dimensions_of_bonding": 3, "is_polar": false, "nearest_neighbours_Å": {"Ge–Ge": 2.65, "Mg–Ge": 2.71, "Ca–Ge": 3.11}, "neighbours": {"Ca1": "6 Ge (4 at 3.24 and 2 at 3.25 Å) and 8 Mg at 3.72 Å", "Ca2": "6 Ge (4 at 3.11 and 2 at 3.38 Å), 6 Mg (4 at 3.25 and 2 at 3.53 Å) and 1 Ca at 3.39 Å [2 more Ge at 3.98 Å]", "Mg": "4 Ge (1 at 2.71, 1 at 2.75 and 2 at 2.77 Å), 3 Mg (1 at 2.96 and 2 at 3.31 Å) and 5 Ca (2 at 3.25, 1 at 3.53 and 2 at 3.72 Å)", "Ge1": "1 Ge at 2.65 Å, 2 Mg at 2.71 Å and 6 Ca (4 at 3.11 and 2 at 3.24 Å)", "Ge2": "6 Mg (2 at 2.75 and 4 at 2.77 Å) and 3 Ca (1 at 3.25 and 2 at 3.38 Å) [2 more Ca at 3.98 Å]"}, "lowest_mixture_of_other_formulas": [{"formula": "CaMgGe", "space_group": "Pnma", "share_of_atoms": 0.727, "formation_energy_eV_per_atom": -0.661, "structure_is_from": "the Materials Project"}, {"formula": "Mg2Ge", "space_group": "Fm-3m", "share_of_atoms": 0.182, "formation_energy_eV_per_atom": -0.351, "structure_is_from": "the Materials Project"}, {"formula": "CaGe2", "space_group": "R-3m", "share_of_atoms": 0.091, "formation_energy_eV_per_atom": -0.56, "structure_is_from": "the Materials Project"}], "energy_above_that_mixture_meV_per_atom": 19}, "notes_on_the_results": {"notes": ["The relaxed crystal is itself among the listed phases, one from Alexandria.", "No moments survive from a start with parallel spins.", "It has no gap, as the valence and conduction bands overlap, by at least 0.27 eV."]}, "run_times": {"relaxation_and_ground_state": ["The learned potential PET-MAD, first guess at the structure, which DFT may not use (11 atoms): 11 s on 4 vCPUs (Intel Xeon).", "r²SCAN single point, 3 runs (11 atoms): from 9 s (135 k-points, light settings) to 18 s (135 k-points, spin-polarised, light settings) on 4 vCPUs (AMD EPYC), summing to 43 s.", "r²SCAN single point (11 atoms, 432 k-points): 8 s on 16 vCPUs (AMD EPYC).", "r²SCAN relaxation (11 atoms, 160 k-points, 5 steps): 10 s on 16 vCPUs (AMD EPYC).", "r²SCAN single point with band energies, 2 runs (11 atoms, 192 k-points): 16 s (bands at 175 k-points) and 25 s (bands at 523 k-points) on 16 vCPUs (AMD EPYC).", "r²SCAN single point with band energies, 2 runs (11 atoms, 192 k-points): 19 s (bands at 18 k-points) and 21 s (bands at 23 k-points) on 4 vCPUs (AMD EPYC).", "Together these used 22 vCPU-minutes."]}}